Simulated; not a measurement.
{"formula": "MgTiNi4", "space_group": "F-43m", "property": "relaxed structure and formation energy", "method": {"name": "r²SCAN", "program": "dft", "known_error": "On alloys and other crystals with few anions or none in our tests, it missed measured formation enthalpies by 0.05 eV per atom and volumes by 1.5% on average. Its competing phases and elements may have used any of our builds. Put on one zero, their energies agreed within 0.13 meV per atom in nine of ten, but about one magnetic run in fifty ended in another state."}, "notes": ["A learned potential took the relaxation's first steps, and DFT finished it. No distortion of lower symmetry was looked for, except any that an order of spins or orbitals brings, so the crystal may be unstable against one.", "The hull is built from a list of measured and predicted phases of these elements, in the same method. Most of those were relaxed by a learned potential and then loosely by DFT, which in a few left the potential's cell as it was.", "In our tests the cohesive energies of 22 transition metals missed by 0.4 eV per atom on average, and a compound carries its elements' errors in proportion.", "The states at the Fermi level are averaged over about 0.1 eV.", "The formation energy is relative to hcp Mg, ω-Ti (lower in r²SCAN than its usual form) and ferromagnetic fcc Ni.", "Our list of phases has no other structure of this formula, so none was compared."], "structure": {"cell": {"a": 6.671}, "sites": [["Mg", "4a", 0, 0, 0], ["Ti", "4c", 0.25, 0.25, 0.25], ["Ni", "16e", 0.6253, 0.6253, 0.6253]], "relaxed_in": "r²SCAN", "before_relaxation": {"source": "a calculated one from the Alexandria database", "space_group": "F-43m", "cell": {"a": 6.74}, "sites": [["Mg", "4a", 0, 0, 0], ["Ti", "4c", 0.25, 0.25, 0.25], ["Ni", "16e", 0.6252, 0.6252, 0.6252]]}}, "values": {"formation_energy_eV_per_atom": -0.287, "energy_above_hull_meV_per_atom": 71, "cohesive_energy_eV_per_atom": 4.46, "band_gap_eV": 0.0, "states_at_fermi_level_per_eV_per_atom": 0.57, "unenhanced_sommerfeld_coefficient_mJ_per_K2_per_mol_of_atoms": 1.35, "density_g_per_cm3": 6.87, "volume_Å3_per_atom": 12.37, "magnetic_order": "none", "dimensions_of_bonding": 3, "is_polar": false, "nearest_neighbours_Å": {"Ni–Ni": 2.35, "Mg–Ni": 2.77, "Ti–Ni": 2.77}, "neighbours": {"Mg": "12 Ni at 2.77 Å and 4 Ti at 2.89 Å", "Ti": "12 Ni at 2.77 Å and 4 Mg at 2.89 Å", "Ni": "6 Ni (3 at 2.35 and 3 at 2.36 Å), 3 Mg at 2.77 Å and 3 Ti at 2.77 Å [icosahedron]"}, "lowest_mixture_of_other_formulas": [{"formula": "TiNi3", "space_group": "P6_3/mmc", "share_of_atoms": 0.667, "formation_energy_eV_per_atom": -0.465, "structure_is_from": "the Materials Project"}, {"formula": "Mg2Ni", "space_group": "P6_222", "share_of_atoms": 0.167, "formation_energy_eV_per_atom": -0.123, "structure_is_from": "the Materials Project"}, {"formula": "MgNi2", "space_group": "P6_3/mmc", "share_of_atoms": 0.167, "formation_energy_eV_per_atom": -0.167, "structure_is_from": "the Materials Project"}], "energy_above_that_mixture_meV_per_atom": 71}, "notes_on_the_results": {"notes": ["No lower state came from starting with parallel or opposed spins."]}, "run_times": {"relaxation_and_ground_state": ["The learned potential PET-OMat, first guess at the structure, which DFT may not use (6 atoms): 5 s on 4 vCPUs (Intel Xeon).", "r²SCAN single point, 12 runs: from 7 s (6 atoms, 432 k-points, light settings) to 47 s (12 atoms, 256 k-points, spin-polarised, light settings) on 4 vCPUs (Intel Xeon), summing to 4.2 min.", "r²SCAN relaxation (6 atoms, 8×8×8 k-mesh, 5 steps): 13 s on 4 vCPUs (Intel Xeon).", "r²SCAN single point with band energies (6 atoms, 9×9×9 k-mesh, bands at 108 k-points): 13 s on 4 vCPUs (Intel Xeon).", "Together these used 19 vCPU-minutes."]}}